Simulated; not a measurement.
{"formula": "Ba2YInTe5", "space_group": "Cmc2_1", "property": "the gap, split-off energies, and Rashba and valley splittings of an insulator", "method": {"name": "a study of the band edges with spin–orbit coupling, starting from the crystal as relaxed in r²SCAN+rVV10", "program": "dft", "settings": {"functional": "r2SCAN"}, "run_in": "r²SCAN with spin–orbit coupling", "as_run": ["The DFT code calculated the crystal again in r²SCAN with spin–orbit coupling, self-consistently and with no atom moved."], "in_general": "The DFT code finds the band edges self-consistently with spin–orbit coupling, on the ground state's structure. A Rashba or other linear coefficient is half the slope at which the spins' branches part, from where time reversal joins them. In r²SCAN, split-off energies lie typically 5% under the measurements in Carrier and Wei (arXiv:cond-mat/0403409). One giant Rashba splitting matches Sakano's photoemission (arXiv:1205.3005). The gaps are too narrow. The DFT code gives the levels and spins. Our own scripts take their differences and slopes, and take the crystal field out of a split-off energy by Hopfield's model."}, "notes": ["The DFT code calculated the crystal again in r²SCAN with spin–orbit coupling, self-consistently and with no atom moved."], "caution": "Some of these results are doubtful; see the notes after them.", "values": {"band_gap_with_spin–orbit_coupling_in_r²SCAN_in_eV": 0.84, "split-off_energy_of_the_valence_edge_in_r²SCAN_in_eV": null, "spin_splitting_at_the_valence_edge_in_r²SCAN_in_meV": 0, "linear_coefficient_of_the_valence_edge's_spin_splitting_in_r²SCAN_in_eV_Å": 0.2, "share_of_Rashba's_pattern_in_the_valence_edge's_spins_in_r²SCAN_in_%": 71, "share_of_the_valence_edge's_spins_on_one_axis_in_r²SCAN_in_%": 95, "overall_share_of_the_valence_edge's_spins_on_one_axis_in_r²SCAN_in_%": 93, "split-off_energy_of_the_conduction_edge_in_r²SCAN_in_eV": null, "spin_splitting_at_the_conduction_edge_in_r²SCAN_in_meV": 11, "linear_coefficient_of_the_conduction_edge's_spin_splitting_in_r²SCAN_in_eV_Å": 0.58, "share_of_Rashba's_pattern_in_the_conduction_edge's_spins_in_r²SCAN_in_%": 73, "share_of_the_conduction_edge's_spins_on_one_axis_in_r²SCAN_in_%": 95, "overall_share_of_the_conduction_edge's_spins_on_one_axis_in_r²SCAN_in_%": 95, "valley_splitting_of_the_valence_edge_in_r²SCAN_in_meV": 0}, "structure": {"cell": {"a": 4.545, "b": 20.228, "c": 14.189}, "sites": [["Ba", "4a", 0, 0.1191, 0], ["Ba", "4a", 0, 0.1304, 0.3663], ["Y", "4a", 0, 0.2088, 0.6642], ["In", "4a", 0, 0.444, 0.249], ["Te", "4a", 0, 0.049, 0.6316], ["Te", "4a", 0, 0.2922, 0.0207], ["Te", "4a", 0, 0.3097, 0.3174], ["Te", "4a", 0, 0.3563, 0.681], ["Te", "4a", 0, 0.4956, 0.921]], "relaxed_in": "r²SCAN+rVV10", "starting_structure": "a measured one from the Crystallography Open Database"}, "notes_on_the_results": {"notes": ["Band gap with the coupling: 0.84 eV, direct, at a point near k = (0.01, 0.01, 0), against 1.07 eV without it. Here k is in the reciprocal axes of the conventional cell.", "Without the coupling, the valence edge at Γ has three levels within 102 meV. With it, the second pair of levels there lies 87 meV lower than the first, and the third 397 meV lower. The closest fit to one threefold level has a split-off energy of 346 meV. That doesn't count as a value, since without the coupling another level lies only 218 meV beyond them, and may be among those pairs.", "Without the coupling, the conduction edge isn't a threefold level that lies clear of the other bands, so it gets no split-off energy.", "Spins at the valence edge: the band's two branches lie within 1 meV of each other. Near Γ they part by 2αk, with a linear coefficient α of 0.20 eV Å along [0 1 0], 0.06 along [1 0 0], and next to nothing at right angles to both. The spins keep mostly to one axis, along [1 0 0]. Their component along it makes up 95% of their squared length, with each direction of k weighted by its splitting squared. Rashba's pattern makes up 71% of the spins' squared length, with the same weights.", "Spins at the conduction edge: the band's two branches lie 11 meV apart. The edge lies 0.010 Å⁻¹ from Γ, where time reversal makes them meet, and 2.9 meV lower than the band there. Near Γ they part by 2αk, with a linear coefficient α of 0.58 eV Å along [1 0 0], 0.14 along [0 1 0], and next to nothing at right angles to both. The spins keep mostly to one axis, along [0 1 0]. Their component along it makes up 95% of their squared length, with each direction of k weighted by its splitting squared. Rashba's pattern makes up 73% of the spins' squared length, with the same weights."]}, "run_times": {"this_calculation": ["r²SCAN single point, 2 runs (18 atoms): 39 s (20 k-points) and 40 s (81 k-points) on 4 vCPUs.", "r²SCAN single point with band energies, 2 runs (18 atoms, 20 k-points): 42 s (bands at 26 k-points) and 62 s (bands at 4 k-points) on 4 vCPUs.", "r²SCAN+SOC single point with band energies (18 atoms, 20 k-points, with a search for the band edges over many further k-points): 2.8 min on 16 vCPUs (AMD EPYC).", "Together these used 56 vCPU-minutes."]}}